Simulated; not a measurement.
{"property": "binding energies and charge levels of a defect pair", "host": "wurtzite AlN", "formula": "AlN", "space_group": "P6_3mc", "defect": "Ca on a site of Al next to Ga on a site of Al", "symbol": "Ca_Al–Ga_Al", "method": "The defects' values and the gaps are calculated by DFT, and not measured. The main ones are the hybrid HSE06's, with PBE0's and r²SCAN's beside them where those were obtained. The program is the DFT code, a plane-wave PAW code, at 420 eV, with one mean-value k-point in each supercell. In every functional the cell is held at r²SCAN's lattice, and the host's sites and the distances between them are r²SCAN's. At each charge r²SCAN relaxed many starts in the small cell (sites, bonds made or broken, spins and random moves), and the best of those in the main cell. HSE06 then relaxed the best few at the charges that might be stable, with further starts where a carrier might settle on one atom. PBE0, whose gap is wider, relaxed HSE06's lowest states again. Charged cells have Kumagai and Oba's correction (Phys. Rev. B 89, 195205), by our own code, with the static permittivity. Band edges are the perfect crystal's in the same functional, a hybrid's from a coarse mesh plus r²SCAN's change to a fine one, and they aren't shifted to the measured gap. As a check of the size, r²SCAN's lowest structures were relaxed again in the large cell. There is no spin–orbit coupling, dispersion term or vibrational energy. Each run's spin is collinear and fixed. Open shells with no net spin were tried only on dangling bonds in a covalent crystal, or where some moments had turned over by themselves. Holes on separate anions were mostly tried only with parallel spins, so their net spin is undecided.", "known_error": "Against 60 measured levels of pairs, most of them in Si and none a deep one in an oxide, this method's HSE06 missed by 0.09 eV on average and by at most 0.42, so close levels or spins may be in the wrong order, and 14 of the 60 came out metastable or at or beyond a band's edge. Against 18 measured binding energies HSE06 missed by 0.21 eV on average and by at most 0.74, nearly always binding too strongly. Other functionals' values weren't checked against measurements. Levels in wide-gap oxides and nitrides are probably less sure, since they move with the share of exact exchange. The large cell moved about 95% of r²SCAN's levels and bindings by 0.09 eV or less, though it tends to move a layered host's further. Searching 61 defects again, with three times the random moves, found a lower state in HSE06 for 5 of them, by 0.2 to 0.5 eV, and at 7 of 183 stable charges.", "definitions": "The two parts are nearest neighbours of their kinds of site, and an interstitial lies beside its partner or on an atom beside it. A binding energy is the separate parts' energy less the pair's, so it's positive where they attract. At a fixed charge the parts share it in the cheapest way that their counted states allow, which may leave a hole (h⁺) or an electron (e⁻) to the crystal. At a given Fermi level each has its own stable charge, and electrons come and go at that level. A neutral defect is the lowest of its neutral state and its charged ones with their carriers given to the crystal, at the band's edge or self-trapped. Each charge has the lowest sites, shape and spin that were found for it, so a level may join states on unlike sites. Levels are thermodynamic. Stable charges, structures and unlabelled values are HSE06's. A level at or just beyond an edge is of a localised state, and may lie inside the real gap, above all where HSE06's is too narrow. Another functional's values are for the same charges, from its own valence band, and may lie outside its own gap. They're left out where no such state was obtained in it, or its lowest isn't counted. A state isn't counted if a carrier has over 30% of its weight spread on the far half of the atoms, so shallow, hydrogen-like levels are missing, and such a donor or acceptor shows as charged across the gap. Nor is one in which the host breaks down at an extreme charge, by joining its anions with more holes than the parts bring or by further atoms leaving their sites, though most that have a milder charge's shape do count, as do most pairs with v_O at +2. Such states weren't searched in full. A state's energy is its cell's less the perfect cell's, with its electrons exchanged at the valence band's top and no reservoir for its atoms. Its nearest atoms are in Å from its middle. An atom's moment is the spin in its share of the cell, which can be a neighbour's dangling bond's. A small v is a vacancy.", "notes_with_values_in_HSE06_unless_they_name_another_method": [], "band_gap_eV": {"HSE06": 5.6, "PBE0": 6.32, "r2SCAN": 4.88}, "binding_energies": {"at_fixed_charge": [{"reaction": "Ca_Al(+1) + Ga_Al(0) → Ca_Al–Ga_Al(+1)", "binding_eV": {"HSE06": 0.02, "PBE0": 0.02, "r2SCAN": 0.02, "r2SCAN_in_the_large_cell": 0.03}}, {"reaction": "Ca_Al(0) + Ga_Al(0) → Ca_Al–Ga_Al(0)", "binding_eV": {"HSE06": 0.01, "PBE0": 0.01, "r2SCAN": 0.02, "r2SCAN_in_the_large_cell": 0.03}}, {"reaction": "Ca_Al(-1) + Ga_Al(0) → Ca_Al–Ga_Al(-1)", "binding_eV": {"HSE06": -0.04, "PBE0": -0.04, "r2SCAN": -0.04, "r2SCAN_in_the_large_cell": -0.02}}], "by_fermi_level_in_HSE06": [{"fermi_level": "the valence band's top", "reaction": "Ca_Al(+1) + Ga_Al(0) → Ca_Al–Ga_Al(+1)", "binding_eV": {"HSE06": 0.02}}, {"fermi_level": "mid-gap", "reaction": "Ca_Al(-1) + Ga_Al(0) → Ca_Al–Ga_Al(-1)", "binding_eV": {"HSE06": -0.04}}, {"fermi_level": "the conduction band's bottom", "reaction": "Ca_Al(-1) + Ga_Al(0) → Ca_Al–Ga_Al(-1)", "binding_eV": {"HSE06": -0.04}}], "between_neutral_defects_in_HSE06": {"binding_eV": {"HSE06": 0.01}, "with_their_carriers_in_the_crystal": []}, "further_apart_in_r2SCAN": {"charge": -1, "about": "Some pairings beyond nearest neighbours, on the nearest pair's kinds of site, each relaxed once at its spin, with no search. A negative energy means that it's bound more strongly.", "pairings": [{"sites_apart_Å": 4.37, "energy_above_the_nearest_pair_eV": {"r2SCAN": -0.05}}, {"sites_apart_Å": 4.37, "energy_above_the_nearest_pair_eV": {"r2SCAN": -0.04}}]}}, "stable_charges_in_HSE06": [1, 0, -1], "charge_transition_levels": [{"transition": "(+1/0)", "above_valence_band_eV": {"HSE06": 0.47, "PBE0": 0.84, "r2SCAN": 0.03, "r2SCAN_in_the_large_cell": 0.06}, "below_conduction_band_in_HSE06_eV": 5.13}, {"transition": "(0/-1)", "above_valence_band_eV": {"HSE06": 1.08, "PBE0": 1.45, "r2SCAN": 0.65, "r2SCAN_in_the_large_cell": 0.62}, "below_conduction_band_in_HSE06_eV": 4.52}], "parts_alone": {"Ca_Al": {"stable_charges_in_HSE06": [1, 0, -1], "charge_transition_levels": [{"transition": "(+1/0)", "above_valence_band_eV": {"HSE06": 0.46, "PBE0": 0.83, "r2SCAN": 0.04, "r2SCAN_in_the_large_cell": 0.06}, "below_conduction_band_in_HSE06_eV": 5.14}, {"transition": "(0/-1)", "above_valence_band_eV": {"HSE06": 1.03, "PBE0": 1.4, "r2SCAN": 0.59, "r2SCAN_in_the_large_cell": 0.57}, "below_conduction_band_in_HSE06_eV": 4.57}]}, "Ga_Al": {"stable_charges_in_HSE06": [0], "charge_transition_levels": []}}, "states": [{"method": "HSE06", "charge": 3, "stable_for_fermi_levels_eV": null, "net_spin_μB": 0, "structure": "One Ca lies on a 4-fold site of Al, with 5 N at 2.20 to 2.83 Å. One Ga lies on a 4-fold site of Al, with 4 N at 1.91 to 1.96 Å. Those two atoms are 3.02 Å apart.", "energy_eV": {"HSE06": -4516.752}, "of_which_Kumagai_Oba_correction_eV": 1.845}, {"method": "HSE06", "charge": 2, "stable_for_fermi_levels_eV": null, "net_spin_μB": 3, "structure": "One Ca lies on a 4-fold site of Al, with 5 N at 2.21 to 2.81 Å. One Ga lies on a 4-fold site of Al, with 4 N at 1.91 to 1.95 Å. Those two atoms are 3.22 Å apart. Its largest moments, in μB, are 0.74 on N, 0.74 on N, 0.74 on N and 0.16 on Ca.", "energy_eV": {"HSE06": -4518.909}, "of_which_Kumagai_Oba_correction_eV": 0.999}, {"method": "HSE06", "charge": 1, "stable_for_fermi_levels_eV": [0.0, 0.47], "net_spin_μB": 2, "structure": "One Ca lies on a 4-fold site of Al, with 5 N at 2.16 to 2.86 Å. One Ga lies on a 4-fold site of Al, with 4 N at 1.92 to 1.95 Å. Those two atoms are 3.21 Å apart. Its largest moments, in μB, are 0.75 on N, 0.75 on N and 0.10 on Ca.", "energy_eV": {"HSE06": -4518.986}, "of_which_Kumagai_Oba_correction_eV": 0.311, "nearest_atoms": ["Ca -1.60 0.06 -0.09", "Ga 1.60 -0.06 0.09", "N 1.49 -1.86 -0.56", "N 3.12 0.91 -0.57", "N 1.50 -0.01 2.01", "N 0.26 1.11 -0.70", "N -1.61 -2.04 -0.62", "N -1.61 0.00 2.13", "N -3.49 1.08 -0.68"], "next_state_found": {"method": "HSE06", "higher_by_eV": {"HSE06": 0.04}, "net_spin_μB": 2, "structure": "One Ca lies on a 4-fold site of Al, with 5 N at 2.16 to 2.86 Å. One Ga lies on a 4-fold site of Al, with 4 N at 1.90 to 1.98 Å. Those two atoms are 3.07 Å apart. Its largest moments, in μB, are 0.75 on N, 0.75 on N and 0.10 on Ca."}}, {"method": "HSE06", "charge": 0, "stable_for_fermi_levels_eV": [0.47, 1.08], "net_spin_μB": 1, "structure": "One Ca lies on a 4-fold site of Al, with 5 N at 2.18 to 2.92 Å. One Ga lies on a 4-fold site of Al, with 4 N at 1.91 to 1.95 Å. Those two atoms are 3.14 Å apart. Its largest moments, in μB, are 0.76 on N.", "energy_eV": {"HSE06": -4518.515}, "of_which_Kumagai_Oba_correction_eV": 0, "nearest_atoms": ["Ca -1.57 0.04 -0.07", "Ga 1.57 -0.04 0.07", "N 3.08 0.93 -0.60", "N 1.45 -1.84 -0.59", "N 1.45 0.01 1.99", "N 0.24 1.14 -0.73", "N -3.42 1.03 -0.65", "N -1.65 -2.06 -0.65", "N -1.64 0.01 2.17"], "next_state_found": {"method": "HSE06", "higher_by_eV": {"HSE06": 0.04}, "net_spin_μB": 1, "structure": "One Ca lies on a 4-fold site of Al, with 5 N at 2.18 to 2.90 Å. One Ga lies on a 4-fold site of Al, with 4 N at 1.90 to 1.96 Å. Those two atoms are 3.21 Å apart. Its largest moments, in μB, are 0.75 on N."}}, {"method": "HSE06", "charge": -1, "stable_for_fermi_levels_eV": [1.08, 5.6], "net_spin_μB": 0, "structure": "One Ca lies on a 4-fold site of Al, with 4 N at 2.19 to 2.23 Å. One Ga lies on a 4-fold site of Al, with 4 N at 1.89 to 1.95 Å. Those two atoms are 3.15 Å apart.", "energy_eV": {"HSE06": -4517.437}, "of_which_Kumagai_Oba_correction_eV": 0.089, "nearest_atoms": ["Ca 0.78 0.45 -1.29", "Ga -0.78 -0.45 1.29", "N 0.83 0.48 0.94", "N -2.36 0.47 0.64", "N -0.77 -2.29 0.63", "N -0.79 -0.46 3.24", "N 2.59 -0.60 -1.93", "N -1.03 -0.60 -1.94", "N 0.79 2.55 -1.93"]}, {"method": "HSE06", "charge": -2, "stable_for_fermi_levels_eV": null, "net_spin_μB": 1, "structure": "One Ca lies on a 4-fold site of Al, with 4 N at 2.19 to 2.24 Å. One Ga lies on a 4-fold site of Al, with 4 N at 1.95 to 2.03 Å. Those two atoms are 3.25 Å apart. Its largest moments, in μB, are 0.22 on Ga, 0.10 on N and 0.10 on N.", "energy_eV": {"HSE06": -4510.873}, "of_which_Kumagai_Oba_correction_eV": 0.53}], "search": {"charges_tried": [-3, -2, -1, 0, 1, 2, 3], "r2SCAN_relaxations_in_the_small_cell": 348, "r2SCAN_relaxations_in_the_main_cell": 39, "HSE06_relaxations": 28}, "host_crystal": {"lattice": "relaxed in r²SCAN", "primitive_cell_Å": ["3.1066 0.0000 0.0000", "-1.5533 2.6904 0.0000", "0.0000 0.0000 4.9785"], "atoms_Å": ["Al 0.0000 1.7936 0.0010", "Al 1.5533 0.8968 2.4902", "N 0.0000 1.7936 1.9008", "N 1.5533 0.8968 4.3900"], "static_permittivity_in_r2SCAN_xx_yy_zz": [7.7, 7.7, 9.1], "supercells": {"small": {"atoms": 72, "nearest_image_Å": 9.6}, "main": {"atoms": 160, "nearest_image_Å": 12.4, "matrix": [[-4, 0, 0], [1, -2, 2], [2, 5, 0]], "k_point": [0.188, 0.145, 0.25]}, "large": {"atoms": 320, "nearest_image_Å": 15.9}}}, "run_times": ["search of many r²SCAN relaxations, four at a time, in the small cell, 10 runs (72 atoms): 434 to 908 s each on 16 vCPUs (AMD EPYC).", "r²SCAN relaxation, in the main cell, 43 runs: 26 to 232 s each on 8 vCPUs (AMD EPYC, Intel Xeon).", "HSE06 band edges, in the primitive cell (4 atoms): 8 s on 32 vCPUs (AMD EPYC).", "r²SCAN band edges, in the primitive cell, 2 runs (4 atoms): 6 to 10 s each on 32 vCPUs (AMD EPYC).", "HSE06 relaxation, in the main cell, 29 runs: 5 to 13 s each on one H100.", "r²SCAN relaxation, in the large cell: 29 s on 32 vCPUs (AMD EPYC).", "r²SCAN relaxation, in the large cell, 4 runs: 5 to 8 s each on one H100.", "PBE0 relaxation, in the main cell, 5 runs: 4 to 7 s each on one H100.", "PBE0 band edges, in the primitive cell (4 atoms): 9 s on 32 vCPUs (AMD EPYC)."]}